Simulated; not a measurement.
{"formula": "MgSnF4", "space_group": "Cmc2_1", "property": "Mössbauer parameters", "of": {"nucleus": "119Sn"}, "method": {"name": "r²SCAN", "program": "dft", "known_error": "In our tests its isomer shifts missed 27 measured ones by 0.12 mm/s on average, and its splittings were typically a quarter off, and too large for tin(II)."}, "notes": ["The parameters are for atoms at rest. Velocities are for the γ ray of 23.87 keV. The splitting has the sign of eQVzz, for the excited level's tabulated quadrupole moment Q of −132 mb (Stone, IAEA, INDC(NDS)-0833, 2021).", "The isomer shift is against CaSnO₃ or SnO₂, from the density at the nucleus by a straight line that is fitted to the measured shifts of 27 sites. How well it ranks similar crystals hasn't been tested.", "Spin–orbit coupling is left out, which can move the gradients at and beside Sn. In our tests it moved some heavy elements' by next to nothing, and Bi's in Bi₂Se₃ by over half.", "The remaining notes are on the crystal's structure and ground state.", "The gap of a halide in r²SCAN is typically 25 to 35% too narrow, by our tests."], "caution": "The crystal's structure or ground state is in some doubt; see the notes after the results.", "structure": {"cell": {"a": 4.115, "b": 14.284, "c": 5.696}, "sites": [["Mg", "4a", 0, 0.0886, 0], ["Sn", "4a", 0, 0.3443, 0.0614], ["F", "4a", 0, 0.0132, 0.2747], ["F", "4a", 0, 0.1759, 0.7204], ["F", "4a", 0, 0.2059, 0.1893], ["F", "4a", 0, 0.3949, 0.4348]], "relaxed_in": "r²SCAN", "starting_structure": "a calculated one from the Alexandria database"}, "values": {"sites": {"Sn": {"isomer_shift_mm_per_s": 3.8, "quadrupole_splitting_mm_per_s": 1.59, "Vzz_1e21_V_per_m2": -19.2, "asymmetry": 0.12, "Vzz_axis": "at 30° to its shortest bond (to F)"}}}, "ground_state": {"method": "r²SCAN", "program": "dft", "energy_above_hull_meV_per_atom": 34, "magnetic_order": "none"}, "notes_on_the_results": {"notes": ["By Löwdin's projections, Sn's valence shell holds 1.82 s and 1.07 p electrons, of which the p orbital along the axis of Vzz holds 0.48 electrons, and the two across it 0.30 each on average. These counts move charge from anions to cations, so they compare only between sites with like neighbours, and to about 0.03 electron. In our tests an imbalance of under 0.2 electron followed the gradient poorly. In a few test crystals an s electron was worth about +3.6 mm/s of shift, and a p electron −0.4.", "The remaining notes are on the crystal's structure and ground state.", "Another structure of this formula, one from Alexandria in space group P-1, lies 6 meV per atom below the crystal."]}, "run_times": {"this_property": ["r²SCAN single point with electric field gradients (12 atoms, 216 k-points): 20 s on 4 vCPUs (AMD EPYC).", "r²SCAN single point (12 atoms, 216 k-points): 23 s on 4 vCPUs (AMD EPYC).", "Together these used 2.9 vCPU-minutes."]}}